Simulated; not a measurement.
{"formula": "C16H28MnN10O10", "space_group": "P-1", "property": "orbital make-up of the electronic states", "method": {"name": "r²SCAN+rVV10, with Löwdin's projections of the states", "program": "our DFT code", "known_error": "In our tests on 61 crystals, our DFT code and VASP agreed within 0.05 eV on a centre and 1 point on a share nine times in ten, but another choice of orbitals often changes a share by 10 to 60% of itself, and typically moves a centre by 0.1 eV, or by 0.3 for an early metal's d and 0.7 for a metal's p."}, "notes": ["Our DFT code projects the states on free atoms' orbitals, made orthogonal by Löwdin's method, and our own script averages over energy, so counts and shares are approximate.", "A shell's centre is the mean energy of the middle 80% of its filled states, over all its element's atoms, and its marks are the means around their 10% and 90% points. Its count includes its share of the bonds, so a formally empty shell has one too.", "Energies are from the valence-band top, and states are counted down to −12 eV. A shell may have gaps between its marks, so its centre is a mean and needn't be a level. Weight in a distant band can pull a mark far out, and the centre too.", "The shares of the highest filled and the lowest empty state are means over any states that are degenerate with them. Those within 0.3 eV can differ, since a flatter band nearby can outweigh that state.", "The rest of the states lies in shells that aren't named, such as most elements' outer s, or in no orbital, as between the atoms. Most metals' empty p shells aren't projected on, so their neighbours' counts and shares take in part of that weight.", "The remaining notes are on the crystal's structure and ground state.", "Without a U, the gap in r²SCAN+rVV10 of a compound with moments on an open d shell can be several times too narrow.", "r²SCAN+rVV10 can choose the wrong magnetic order, or give one to a crystal that really has none."], "caution": "Some of these results are doubtful; see the notes after them.", "structure": {"cell": {"a": 7.55, "b": 9.028, "c": 9.112, "alpha": 95.95, "beta": 106.97, "gamma": 96.16}, "sites": [["Mn", "1a", 0, 0, 0], ["C", "2i", 0.0764, 0.857, 0.3181], ["C", "2i", 0.1411, 0.7887, 0.5867], ["C", "2i", 0.2503, 0.0725, 0.3621], ["C", "2i", 0.2554, 0.6633, 0.6005], ["C", "2i", 0.276, 0.0221, 0.5022], ["C", "2i", 0.3995, 0.6363, 0.7231], ["C", "2i", 0.4366, 0.3171, 0.8613], ["C", "2i", 0.454, 0.6001, 0.2308], ["O", "2i", 0.0084, 0.5378, 0.8173], ["O", "2i", 0.1178, 0.2357, 0.0615], ["O", "2i", 0.257, 0.9622, 0.9463], ["O", "2i", 0.3095, 0.3775, 0.8959], ["O", "2i", 0.4836, 0.1929, 0.8966], ["N", "2i", 0.1253, 0.9685, 0.2476], ["N", "2i", 0.1645, 0.885, 0.4722], ["N", "2i", 0.2121, 0.5411, 0.4897], ["N", "2i", 0.3196, 0.4406, 0.5373], ["N", "2i", 0.4343, 0.4982, 0.6785], ["H", "2i", 0.0213, 0.2435, 0.7369], ["H", "2i", -0.0067, 0.7417, 0.5531], ["H", "2i", 0.0574, 0.4927, 0.2941], ["H", "2i", 0.0556, 0.3147, 0.1018], ["H", "2i", 0.1281, 0.5007, 0.8397], ["H", "2i", 0.1879, 0.2842, 0.9994], ["H", "2i", 0.1751, 0.8591, 0.6986], ["H", "2i", 0.309, 0.1772, 0.3366], ["H", "2i", 0.3373, 0.0516, 0.9362], ["H", "2i", 0.3381, 0.9028, 0.0135], ["H", "2i", 0.3615, 0.0683, 0.6184], ["H", "2i", 0.3258, 0.5348, 0.1509], ["H", "2i", 0.4155, 0.6804, 0.3097], ["H", "2i", 0.4738, 0.7007, 0.8348]], "relaxed_in": "r²SCAN+rVV10", "starting_structure": "a measured one from the Crystallography Open Database"}, "values": {"filled_shells": {"Mn 3d": {"electrons_per_atom": 5.2, "centre_eV": -1.71, "lower_mark_eV": -5.0, "upper_mark_eV": -0.1}, "C 2p": {"electrons_per_atom": 2.5, "centre_eV": -6.73, "lower_mark_eV": -10.5, "upper_mark_eV": -2.4}, "O 2p": {"electrons_per_atom": 4.9, "centre_eV": -5.48, "lower_mark_eV": -9.5, "upper_mark_eV": -2.9}, "N 2p": {"electrons_per_atom": 2.9, "centre_eV": -5.72, "lower_mark_eV": -10.2, "upper_mark_eV": -3.0}, "H 1s": {"electrons_per_atom": 0.5, "centre_eV": -8.07, "lower_mark_eV": -10.6, "upper_mark_eV": -5.5}}, "shares_within_0.3_eV_of_the_valence_band_top_percent": {"Mn 3d": 69, "O 2p": 12, "N 2p": 9, "C 2p": 1, "H 1s": 1, "the rest": 8}, "shares_within_0.3_eV_of_the_conduction_band_bottom_percent": {"N 2p": 73, "C 2p": 17, "H 1s": 2, "O 2p": 1, "the rest": 7}, "shares_of_the_highest_filled_state_percent": {"Mn 3d": 67, "N 2p": 14, "O 2p": 8, "C 2p": 2, "H 1s": 1, "the rest": 9}, "shares_of_the_lowest_empty_state_percent": {"N 2p": 70, "C 2p": 20, "H 1s": 2, "O 2p": 1, "the rest": 7}, "other_spins_edge_below_the_valence_band_top_eV": 1.59, "other_spins_edge_above_the_conduction_band_bottom_eV": 0.0, "top_and_bottom_have_opposite_spins": false}, "ground_state": {"method": "r²SCAN+rVV10", "program": "our DFT code", "energy_above_hull_meV_per_atom": 193, "magnetic_order": "ferromagnetic", "kind_of_order_is_decided_in_this_method": false}, "notes_on_the_results": {"notes": ["What a shell has below the lowest energy that is counted, as in the 2s bands of N, O and F, is left out, so its count can be short. That limit may run through a band here, so the marks and centres of C 2p, N 2p and H 1s may depend on it.", "The remaining notes are on the crystal's structure and ground state.", "Its volume ends 6% smaller than in the measured structure from which it began. The calculation leaves out thermal and zero-point expansion.", "The magnetic order is undecided, since the lowest states are too close to rank with confidence. The spins lie 7.6 Å or more apart and hardly couple, so they would be paramagnetic at all but the lowest temperatures."]}, "run_times": {"this_property": ["Our DFT code, r²SCAN+rVV10 single point with density of states (65 atoms, 36 k-points, 392-point k-mesh for the density of states, spin-polarised): 4.4 min on 16 vCPUs (AMD EPYC)."]}}